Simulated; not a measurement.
{"formula": "Ti2Zn5Al", "space_group": "Pbam", "property": "orbital make-up of the electronic states", "method": {"name": "r²SCAN, with Löwdin's projections of the states", "program": "our DFT code", "known_error": "In our tests on 61 crystals, our DFT code and VASP agreed within 0.05 eV on a centre and 1 point on a share nine times in ten, but another choice of orbitals often changes a share by 10 to 60% of itself, and typically moves a centre by 0.1 eV, or by 0.3 for an early metal's d and 0.7 for a metal's p."}, "notes": ["Our DFT code projects the states on free atoms' orbitals, made orthogonal by Löwdin's method, and our own script averages over energy, so counts and shares are approximate.", "A shell's centre is the mean energy of the middle 80% of its filled states, over all its element's atoms, and its marks are the means around their 10% and 90% points. Its count includes its share of the bonds, so a formally empty shell has one too.", "In our tests against measurement (in arXiv:1505.05245 and arXiv:2007.11150), r²SCAN put the d states of Zn and Cd 1.6 to 3.2 eV too high.", "Energies are from the Fermi level, and states are counted down to −17 eV. A shell may have gaps between its marks, so its centre is a mean and needn't be a level. Weight in a distant band can pull a mark far out, and the centre too.", "Densities of states are of both spins, and are converged to about 5%, except beside narrow peaks and in dips. Those at the Fermi level are averaged over about 0.1 eV, so beside a steep edge they take in its tail.", "The rest of the states lies in shells that aren't named, such as most elements' outer s, or in no orbital, as between the atoms. Most metals' empty p shells aren't projected on, so their neighbours' counts and shares take in part of that weight."], "values": {"filled_shells": {"Ti 3d": {"electrons_per_atom": 3.4, "centre_eV": -1.24, "lower_mark_eV": -4.6, "upper_mark_eV": -0.2}, "Zn 3d": {"electrons_per_atom": 9.9, "centre_eV": -7.24, "lower_mark_eV": -7.7, "upper_mark_eV": -6.8}, "Al 3p": {"electrons_per_atom": 3.0, "centre_eV": -3.27, "lower_mark_eV": -7.4, "upper_mark_eV": -0.7}}, "states_at_the_fermi_level_per_eV_per_atom": 0.48, "mean_states_per_eV_per_atom_in_ranges_from_the_fermi_level": {"−1.5 to 0 eV": 0.64, "−0.3 to 0 eV": 0.61, "0 to 0.3 eV": 0.42, "0 to 1.5 eV": 0.34}, "shares_at_the_fermi_level_percent": {"Ti 3d": 73, "Al 3p": 5, "Zn 3d": 2, "the rest": 20}, "states_at_the_fermi_level_per_eV_per_atom_of_its_element": {"Ti 3d": 1.42, "Zn 3d": 0.014, "Al 3p": 0.2}}, "structure": {"cell": {"a": 5.505, "b": 11.011, "c": 3.869}, "sites": [["Ti", "4g", 0.2428, 0.3766, 0], ["Zn", "2b", 0, 0, 0.5], ["Zn", "4g", 0.243, 0.1264, 0], ["Zn", "4h", 0.0047, 0.7513, 0.5], ["Al", "2d", 0, 0.5, 0.5]], "relaxed_in": "r²SCAN", "starting_structure": "a guess, made by putting other elements into another crystal's structure, and relaxing or resizing it with learned potentials"}, "ground_state": {"method": "r²SCAN", "program": "our DFT code", "energy_above_hull_meV_per_atom": 0, "magnetic_order": "none"}, "notes_on_the_results": {"notes": ["Within 1.5 eV of the Fermi level the density of states, per eV and atom and averaged over about 0.1 eV, is highest (0.82) at −0.60 eV. It stays above half of that from −1.78 to +0.13 eV, which reaches beyond those 1.5 eV. Within 1.5 eV of the Fermi level it is lowest (0.24) at +1.15 eV."]}, "run_times": {"this_property": ["Our DFT code, r²SCAN single point with density of states (16 atoms, 252 k-points, 1,224-point k-mesh for the density of states): 42 s on 16 vCPUs (AMD EPYC)."]}}